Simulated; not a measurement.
{"material": "amorphous SiO₂/largely crystalline HfO₂ with an oxide layer of 50% Lu and 50% Ti", "family": "dipole layers between amorphous silica and largely crystalline hafnia", "design": {"dopant": "Lu", "codopant": "Ti", "share": 50}, "added_cations_1e14_per_cm2": {"Lu": 3.63, "Ti": 3.63}, "method": "Learned potentials made this structure. NEP89 quenched the two films, and PET-MAD relaxed them, and then, with every mass set to 25 u, melted the middle of the stack at 5000 K, held it at 3200 K for 4.5 ps, cooled it to 1400 K in 9 ps and then to 100 K, and relaxed it. r²SCAN at 500 eV (PAW, Γ point, dipole correction) then relaxed it for up to 12 steps, towards 0.12 eV/Å. Atoms tagged 0 stayed where the potentials put them, and those tagged 2 moved as one body. The undoped stacks' and crystalline oxides' values were calculated beforehand in the DFT code, with the same PAW files. A threshold shift is the vacuum step of a blank, which is the same stack with a layer of HfO₂, less this stack's.", "check_against_measurements": "This method missed its check: for six elements, differences between mean shifts were 0.32 V off, where 0.25 was allowed and predicting no change gives 0.44. That supports a large change's direction, and not its size. The other quantities are unchecked. No measured shift was compared for Lu. Measured with Ti alone, in other stacks: about +0.25 V for 1 nm of its oxide (Maeng et al., Applied Physics Letters 96, 082905, 2010).", "limits": "There is no silicon channel, gate metal or fixed charge, and the layer was put at the interface by hand. The potentials have no explicit long-range electrostatics. PET-MAD's energies favour large dipoles more than r²SCAN's do, so it probably exaggerates differences between layers. The slab's free faces can set its gap. The melt's height is fixed by an assumed volume for each oxide, which the added thickness mostly repeats.", "note": "This is one small glass. Its step scatters from glass to glass by 0.6 to 1.2 V, depending on the layer, so only the mean of many is a prediction. A state's shares are as the DFT code divides it among the atoms, and another division would give other shares.", "zero_of_the_shifts": "The blank only adds HfO₂ to HfO₂, which should shift nothing, yet its vacuum step lies 0.26 ± 0.05 V from that of the stack with no layer, for an unknown cause. So the zero of these shifts is unsure by about that much, and those from the blank were mostly more negative than the measured ones. This layer's mean shift is negative from the blank and positive from the stack with no layer, so the calculation doesn't show which way it moves a threshold.", "threshold_shift_of_all_cells_V": {"mean": -0.128, "standard_error": 0.069, "cells": 127, "mean_from_the_stack_with_no_layer": 0.135}, "r2SCAN": {"vacuum_step_hafnia_less_silica_eV": -0.858, "slab_gap_eV": 3.806, "highest_filled_state_shares": {"O": 0.95, "Si": 0.0, "Hf": 0.05, "Ti": 0.0, "Lu": 0.0}, "lowest_empty_state_shares": {"O": 0.2, "Si": 0.01, "Hf": 0.02, "Ti": 0.76, "Lu": 0.01}, "threshold_shift_V": -0.524, "largest_force_left_eV_per_angstrom": 0.116, "dopants": {"Lu": {"effective_coordination_number": 5.12, "oxygen_bond_angstrom": 2.202, "share_of_its_oxygens_on_Si": 0.29, "share_of_its_oxygens_on_Hf": 0.52}, "Ti": {"effective_coordination_number": 3.85, "oxygen_bond_angstrom": 1.825, "share_of_its_oxygens_on_Si": 0.21, "share_of_its_oxygens_on_Hf": 0.43}}, "Si_O_Si_bridges": 45, "oxygens_on_one_Si": 6, "O_O_bonds": 0}, "structure_from_the_learned_potentials": {"cell_angstrom": [10.5, 10.5, 29.0], "elements": "O O O O O O O O Si O Si O O O Si O Si O O Si O Si O O Si Si Si O O O Si O O O Si O Si O O O Si O O O O O O O O Si Si Si Si O Si O O O O Si O O Si O Si O Si O O O Si Si Hf O O Hf Hf O O O O Hf O O O O O Hf O Hf O O O O Hf O O Hf O Hf O Hf O O O O O O Hf O O O O Hf Hf Hf O Hf O O Hf O O O Hf O Hf O O O Hf Hf O O Hf O Hf O O O Hf O Hf O O Ti O O O Lu O O Lu O O Ti O O O O Ti O Lu Ti Lu O", "tags": "0010101011011011001010000001111001010101011010001010001011110011101010112121222212122121111211212112121222112222121121221121221221221121111212111111111111111111111111", "positions_angstrom": [[5.346, 7.885, 5.51], [6.791, 5.822, 5.91], [8.424, 10.13, 10.19], [0.037, 2.566, 6.726], [5.942, 6.328, 11.929], [3.437, 4.273, 8.144], [8.386, 5.163, 12.198], [1.665, 0.792, 5.757], [3.129, 8.793, 11.105], [7.319, 1.896, 10.566], [1.586, 2.216, 6.52], [7.27, 5.123, 9.887], [8.32, 6.838, 14.356], [2.336, 8.826, 7.256], [8.229, 1.059, 9.491], [1.584, 3.298, 9.828], [7.77, 0.373, 6.358], [4.191, 5.452, 5.886], [6.113, 3.785, 11.829], [1.474, 7.513, 7.732], [5.231, 1.262, 12.004], [8.383, 5.905, 6.18], [7.542, 0.557, 7.954], [5.347, 9.317, 7.706], [9.937, 8.491, 5.97], [5.214, 8.133, 8.82], [2.143, 9.734, 5.895], [0.016, 3.578, 11.852], [3.801, 7.949, 12.334], [3.93, 8.24, 9.779], [8.064, 8.596, 10.475], [5.153, 6.782, 7.905], [8.458, 3.424, 8.045], [5.989, 8.219, 13.725], [2.932, 2.97, 8.959], [3.312, 10.381, 11.132], [5.375, 6.476, 6.308], [4.519, 6.13, 14.211], [8.534, 5.994, 7.805], [9.459, 7.831, 10.075], [9.028, 3.075, 6.547], [7.902, 9.418, 14.671], [9.879, 4.588, 9.714], [8.937, 9.77, 6.059], [0.322, 6.273, 11.587], [9.098, 7.178, 5.433], [3.725, 9.862, 5.454], [1.899, 6.135, 6.952], [9.724, 1.855, 9.712], [8.52, 4.809, 8.915], [4.993, 7.088, 13.026], [2.922, 4.879, 6.714], [5.168, 9.394, 6.077], [10.449, 7.977, 7.424], [7.683, 8.14, 13.655], [0.84, 8.941, 5.19], [6.657, 8.191, 9.707], [2.762, 2.199, 12.372], [7.981, 8.373, 12.087], [0.043, 3.183, 10.227], [6.382, 10.398, 5.644], [2.355, 1.893, 7.906], [0.485, 7.464, 10.52], [3.949, 2.25, 9.968], [6.517, 2.219, 11.98], [8.192, 1.866, 5.85], [3.739, 1.427, 11.398], [2.261, 3.598, 5.922], [1.385, 7.008, 9.251], [8.988, 4.465, 5.695], [9.991, 5.101, 12.328], [6.923, 5.118, 11.478], [3.925, 2.387, 23.384], [7.11, 2.107, 13.491], [2.636, 4.14, 23.754], [5.589, 7.653, 18.309], [1.26, 4.139, 22.284], [0.138, 9.389, 21.988], [7.917, 5.882, 21.794], [7.912, 9.384, 21.793], [4.412, 9.353, 17.801], [3.922, 9.387, 23.385], [4.292, 2.414, 18.082], [5.391, 5.888, 21.987], [5.076, 7.637, 23.806], [9.273, 4.127, 19.927], [2.664, 9.387, 21.802], [5.507, 4.055, 18.392], [1.503, 2.438, 18.287], [0.186, 4.137, 18.418], [2.102, 6.771, 15.407], [7.882, 7.636, 23.746], [6.735, 0.606, 20.077], [6.733, 4.108, 20.131], [1.259, 7.64, 22.286], [0.23, 2.125, 14.362], [2.631, 0.637, 23.756], [2.936, 9.319, 19.609], [10.35, 4.049, 16.398], [3.928, 5.887, 23.382], [9.286, 0.598, 19.986], [6.511, 4.138, 22.279], [4.033, 0.566, 19.764], [10.322, 7.64, 23.81], [5.078, 4.138, 23.807], [2.634, 7.64, 23.758], [4.016, 7.527, 19.635], [4.061, 4.226, 19.814], [9.17, 9.387, 23.377], [2.667, 5.891, 21.801], [0.14, 2.389, 21.988], [5.386, 9.389, 21.989], [1.497, 9.292, 18.25], [9.172, 2.388, 23.378], [5.485, 0.712, 18.34], [0.304, 0.627, 18.561], [5.074, 0.638, 23.809], [2.922, 2.403, 19.659], [7.88, 0.64, 23.742], [10.32, 0.638, 23.806], [0.183, 7.619, 18.428], [6.842, 9.484, 17.994], [7.883, 4.14, 23.755], [6.742, 7.699, 20.037], [6.503, 0.639, 22.277], [7.914, 2.396, 21.794], [8.136, 9.425, 19.625], [0.143, 5.89, 21.993], [10.325, 4.136, 23.808], [1.588, 0.614, 20.159], [1.257, 0.639, 22.284], [9.172, 5.886, 23.38], [6.297, 7.42, 16.406], [4.204, 5.676, 17.549], [6.506, 7.639, 22.276], [1.522, 7.595, 20.154], [2.802, 5.855, 19.645], [9.265, 7.65, 19.869], [1.535, 4.168, 20.155], [2.666, 2.385, 21.802], [8.122, 5.847, 19.726], [5.388, 2.389, 21.989], [8.161, 2.357, 19.694], [9.506, 9.453, 18.024], [2.885, 4.094, 15.225], [10.105, 2.281, 15.988], [6.79, 2.394, 18.215], [6.733, 3.995, 15.994], [8.421, 1.524, 15.795], [7.837, 5.869, 16.27], [9.544, 2.308, 18.162], [0.436, 0.678, 16.516], [1.639, 3.356, 13.646], [10.108, 7.523, 16.384], [1.393, 5.891, 18.203], [6.866, 2.264, 15.354], [5.735, 0.963, 16.099], [9.292, 5.84, 18.058], [0.138, 5.202, 13.81], [1.51, 8.574, 11.137], [0.389, 6.937, 14.804], [0.247, 8.511, 14.119], [6.019, 9.376, 15.725], [3.482, 5.64, 15.701], [9.777, 9.603, 15.729], [6.719, 5.789, 18.251]]}, "structure_after_r2SCAN": {"cell_angstrom": [10.5, 10.5, 29.0], "elements": "O O O O O O O O Si O Si O O O Si O Si O O Si O Si O O Si Si Si O O O Si O O O Si O Si O O O Si O O O O O O O O Si Si Si Si O Si O O O O Si O O Si O Si O Si O O O Si Si Hf O O Hf Hf O O O O Hf O O O O O Hf O Hf O O O O Hf O O Hf O Hf O Hf O O O O O O Hf O O O O Hf Hf Hf O Hf O O Hf O O O Hf O Hf O O O Hf Hf O O Hf O Hf O O O Hf O Hf O O Ti O O O Lu O O Lu O O Ti O O O O Ti O Lu Ti Lu O", "tags": "0010101011011011001010000001111001010101011010001010001011110011101010112121222212122121111211212112121222112222121121221121221221221121111212111111111111111111111111", "positions_angstrom": [[5.346, 7.885, 5.51], [6.791, 5.822, 5.91], [8.538, 10.037, 10.079], [0.037, 2.566, 6.726], [5.88, 6.215, 11.73], [3.437, 4.273, 8.144], [8.389, 5.078, 12.068], [1.665, 0.792, 5.757], [3.054, 8.788, 11.067], [7.306, 1.754, 10.549], [1.586, 2.216, 6.52], [7.212, 5.014, 9.819], [8.106, 6.607, 14.103], [2.336, 8.826, 7.256], [8.254, 0.992, 9.468], [1.569, 3.302, 9.793], [7.77, 0.373, 6.358], [4.191, 5.452, 5.886], [6.158, 3.66, 11.855], [1.474, 7.513, 7.732], [5.204, 1.183, 11.99], [8.383, 5.905, 6.18], [7.542, 0.557, 7.954], [5.347, 9.317, 7.706], [9.937, 8.491, 5.97], [5.214, 8.133, 8.82], [2.143, 9.734, 5.895], [0.007, 3.503, 11.825], [3.663, 7.781, 12.213], [3.912, 8.314, 9.743], [8.072, 8.54, 10.407], [5.153, 6.782, 7.905], [8.458, 3.424, 8.045], [5.838, 8.056, 13.525], [2.932, 2.97, 8.959], [3.212, 10.374, 11.219], [5.375, 6.476, 6.308], [4.474, 5.869, 13.95], [8.534, 5.994, 7.805], [9.424, 7.68, 10.064], [9.028, 3.075, 6.547], [7.738, 9.139, 14.606], [9.873, 4.576, 9.723], [8.937, 9.77, 6.059], [0.368, 6.212, 11.593], [9.098, 7.178, 5.433], [3.725, 9.862, 5.454], [1.899, 6.135, 6.952], [9.717, 1.83, 9.674], [8.52, 4.809, 8.915], [4.886, 6.906, 12.822], [2.922, 4.879, 6.714], [5.168, 9.394, 6.077], [10.449, 7.977, 7.424], [7.529, 7.961, 13.507], [0.84, 8.941, 5.19], [6.656, 8.171, 9.662], [2.793, 2.282, 12.381], [7.92, 8.362, 12.005], [0.038, 3.147, 10.201], [6.382, 10.398, 5.644], [2.355, 1.893, 7.906], [0.466, 7.399, 10.502], [3.922, 2.216, 9.972], [6.53, 2.08, 11.964], [8.192, 1.866, 5.85], [3.705, 1.421, 11.419], [2.261, 3.598, 5.922], [1.38, 6.962, 9.236], [8.988, 4.465, 5.695], [9.982, 5.026, 12.253], [6.901, 4.998, 11.408], [4.168, 1.89, 23.095], [7.194, 1.877, 13.426], [2.879, 3.643, 23.465], [5.761, 7.165, 18.132], [1.502, 3.642, 21.995], [0.38, 8.892, 21.698], [8.16, 5.385, 21.504], [8.154, 8.887, 21.504], [4.552, 8.904, 17.558], [4.164, 8.89, 23.095], [4.552, 1.96, 17.853], [5.633, 5.391, 21.697], [5.318, 7.14, 23.516], [9.555, 3.631, 19.65], [2.906, 8.89, 21.512], [5.782, 3.593, 18.103], [1.764, 1.894, 18.016], [0.47, 3.637, 18.097], [2.314, 6.669, 15.366], [8.124, 7.139, 23.456], [6.987, 0.135, 19.815], [6.999, 3.618, 19.813], [1.501, 7.143, 21.997], [0.31, 1.632, 14.021], [2.873, 0.14, 23.466], [3.13, 8.868, 19.343], [10.938, 3.421, 16.023], [4.17, 5.39, 23.093], [9.526, 0.124, 19.7], [6.753, 3.642, 21.99], [4.264, 0.102, 19.537], [10.565, 7.143, 23.52], [5.32, 3.641, 23.517], [2.876, 7.143, 23.468], [4.232, 7.099, 19.461], [4.314, 3.772, 19.534], [9.413, 8.89, 23.088], [2.91, 5.394, 21.511], [0.382, 1.893, 21.699], [5.629, 8.892, 21.7], [1.691, 8.804, 17.962], [9.415, 1.891, 23.088], [5.716, 0.253, 18.147], [0.535, 0.141, 18.282], [5.316, 0.142, 23.519], [3.174, 1.948, 19.388], [8.123, 0.143, 23.452], [10.563, 0.141, 23.516], [0.419, 7.135, 18.124], [6.994, 8.981, 17.781], [8.126, 3.644, 23.465], [6.988, 7.216, 19.801], [6.746, 0.142, 21.987], [8.157, 1.899, 21.504], [8.342, 8.936, 19.36], [0.385, 5.393, 21.704], [10.567, 3.64, 23.518], [1.812, 0.098, 19.876], [1.5, 0.142, 21.995], [9.414, 5.389, 23.09], [6.234, 6.966, 16.146], [4.398, 5.35, 17.433], [6.749, 7.142, 21.986], [1.728, 7.107, 19.85], [3.052, 5.39, 19.349], [9.498, 7.128, 19.528], [1.782, 3.684, 19.827], [2.908, 1.888, 21.513], [8.4, 5.334, 19.429], [5.63, 1.892, 21.699], [8.432, 1.884, 19.407], [9.686, 8.992, 17.772], [3.039, 3.912, 15.181], [10.319, 1.725, 15.698], [7.052, 1.897, 17.921], [6.826, 3.605, 15.909], [8.581, 1.031, 15.6], [7.918, 5.56, 15.978], [9.791, 1.851, 17.85], [0.619, 0.142, 16.212], [1.548, 3.231, 13.751], [10.113, 7.077, 16.108], [1.629, 5.424, 17.892], [7.016, 1.836, 15.29], [5.86, 0.543, 15.931], [9.524, 5.238, 17.702], [0.082, 5.079, 13.773], [1.435, 8.574, 11.07], [0.645, 6.759, 14.638], [0.307, 8.314, 13.973], [5.765, 8.945, 15.584], [3.659, 5.44, 15.595], [9.66, 9.228, 15.557], [6.951, 5.391, 17.997]]}, "run_times": ["melt and quench of 2 cells with the learned potential PET-MAD, 64 runs (166 atoms): 2,174 to 5,168 s each on 4 vCPUs (AMD EPYC, Intel Xeon).", "r²SCAN relaxation, 128 runs (166 atoms): 127 to 1,199 s each on 16 vCPUs (AMD EPYC, Intel Xeon).", "HSE06 single point, 3 runs (166 atoms): 508 to 997 s each on 16 vCPUs (AMD EPYC, Intel Xeon)."]}